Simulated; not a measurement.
{"formula": "Na3Er2BiS6", "space_group": "C2/m", "property": "electric field gradients and quadrupole couplings", "method": {"name": "r²SCAN", "program": "our DFT code", "known_error": "In our tests on 74 crystals, 83 quadrupole couplings of various elements lay typically 10% from the measured ones, and within 25% four times in five, though small ones can be far off."}, "notes": ["The gradients are for atoms at rest. Vzz is the tensor's principal value of largest size. A coupling is the size of eQVzz/h, for the isotope's tabulated quadrupole moment Q (Stone, IAEA, INDC(NDS)-0833, 2021, and for Bi arXiv:2503.19488). A site's number counts its element's sites in the structure's order. The gradients are calculated with harder PAW data than usual, which can change the gradients at elements other than Bi by about a tenth.", "Spin–orbit coupling is left out, which can move the gradients at and beside Bi. In our tests it moved some heavy elements' by next to nothing, and Bi's in Bi₂Se₃ by over half.", "Any hyperfine field from the 4f moments of Er is left out.", "The remaining notes are on the crystal's structure and ground state.", "Er is calculated as trivalent, with its 4f electrons held in the core, so their moment and levels are left out. Its PAW file is pslibrary's, regenerated with an added f projector that was set by agreement with VASP.", "Without spin–orbit coupling, the gap in r²SCAN of a compound of Pb, Bi or Po can be far wider than the real one, as it is in PbTe and Bi₂Te₃.", "With spin–orbit coupling a gap in r²SCAN is usually too narrow, so it needn't be nearer the real one than the gap without.", "The ground state's values with spin–orbit coupling are our DFT code's without it, plus the changes that VASP finds in r²SCAN, since our DFT code can't add it with our PAW files that hold 4f electrons in the core."], "caution": "The crystal's structure or ground state is in some doubt; see the notes after the results.", "structure": {"cell": {"a": 6.889, "b": 11.933, "c": 7.018, "beta": 109.13}, "sites": [["Na", "2a", 0, 0, 0], ["Na", "4g", 0, 0.3367, 0], ["Er", "4h", 0, 0.1671, 0.5], ["Bi", "2d", 0, 0.5, 0.5], ["S", "4i", 0.2332, 0, 0.7297], ["S", "8j", 0.2483, 0.3284, 0.7295]], "relaxed_in": "r²SCAN", "starting_structure": "a calculated one from the Alexandria database"}, "values": {"sites": {"Na1": {"Vzz_1e21_V_per_m2": -0.21, "asymmetry": 0.35, "isotope": "23Na", "quadrupole_coupling_size_MHz": 0.539, "highest_NQR_line_MHz": 0.275}, "Na2": {"Vzz_1e21_V_per_m2": -0.157, "asymmetry": 0.31, "isotope": "23Na", "quadrupole_coupling_size_MHz": 0.394, "highest_NQR_line_MHz": 0.2}, "Er": {"Vzz_1e21_V_per_m2": null}, "Bi": {"Vzz_1e21_V_per_m2": -3.94, "asymmetry": 0.25, "Vzz_axis": "at 54° to its shortest bond (to S)", "isotope": "209Bi", "quadrupole_coupling_size_MHz": 40.2, "highest_NQR_line_MHz": 6.66}, "S1": {"Vzz_1e21_V_per_m2": 5.22, "asymmetry": 0.03, "isotope": "33S", "quadrupole_coupling_size_MHz": 8.75, "highest_NQR_line_MHz": 4.38}, "S2": {"Vzz_1e21_V_per_m2": 5.33, "asymmetry": 0.01, "isotope": "33S", "quadrupole_coupling_size_MHz": 8.95, "highest_NQR_line_MHz": 4.47}}}, "ground_state": {"method": "r²SCAN", "program": "our DFT code", "energy_above_hull_meV_per_atom": 0, "magnetic_order_without_4f_moments": "none"}, "notes_on_the_results": {"notes": ["In 10²¹ V/m², Vzz comes out as +2.31 (asymmetry 0.10) at Er. That isn't given as a value, since the 4f electrons are frozen as a round shell, which leaves out their own gradient.", "By Löwdin's projections, Bi's p orbital along the axis of Vzz holds 0.72 electrons, and the two across it 0.69 each on average. These counts move charge from anions to cations, so they compare only between sites with like neighbours, and to about 0.03 electron. In our tests an imbalance of under 0.2 electron followed the gradient poorly.", "The remaining notes are on the crystal's structure and ground state.", "The ground state's band edges weren't searched for again with spin–orbit coupling, so its gap with that may be too wide."]}, "run_times": {"this_property": ["Our DFT code, r²SCAN single point with electric field gradients (12 atoms, 160 k-points, 800 eV cutoff): 49 s on 4 vCPUs (Intel Xeon).", "Our DFT code, r²SCAN single point (12 atoms, 160 k-points): 34 s on 4 vCPUs (Intel Xeon).", "Together these used 5.5 vCPU-minutes."]}}